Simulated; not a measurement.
{"subject": "Diffusion of one Hf adatom on Au(100)", "series": ["Adatoms on Au(100), in which the adatom changes", "Hf adatoms on metals' fcc (100) faces, in which the substrate's metal changes"], "substrate": "The cell has Au₈₀ and one adatom, in 11.60 × 11.60 Å at 90°, and is 23.7 Å high. It was cut from the fcc crystal (a = 4.101 Å in r²SCAN+rVV10), with close-packed rows along x, and its lowest 32 atoms are held. The clean slab was relaxed in each semilocal method, also from one random shake, which found nothing lower by over 0.02 eV. No other reconstruction was tried, whatever the real face does.", "method": {"r²SCAN+rVV10": "Plane-wave PAW in the DFT code, with a cutoff of 450 eV (the middle of a smooth one), 3 × 3 k-points centred on Γ, Gaussian smearing of 0.15 eV extrapolated to zero, and a dipole correction. Sites and saddles were run without spin, unless a test of each found a lower magnetic state. Each site and saddle is converged to 0.03 eV/Å on DFT's own forces, and each saddle's DFT curvature along its path is negative or nearly zero, unless a doubt says otherwise. Forces had an SCF tolerance of 1e-6 eV an atom, which is looser than the default. Each energy had the default, and the program's search for lower electronic states.", "PBEsol": "Converged in the same way at its own lattice constant (-0.4%), with a cutoff of 420 eV. Its points began at r²SCAN+rVV10's, and it had no search of its own for other sites or paths.", "RPBE": "Converged in the same way at its own lattice constant (+2.4%), with a cutoff of 420 eV. Its points began at r²SCAN+rVV10's, and it had no search of its own for other sites or paths.", "search": "The learned potential PET-MAD-S v1.6.0, corrected to this case's 4 r²SCAN+rVV10 points, proposed the structures. From 5 unlike places it found 0 sites and traced 0 paths between sites. Exchange with the surface's atoms isn't covered. Every energy here is DFT's, but which sites a saddle joins, and the stability of each point in other directions, rest on that corrected potential.", "left_out": "The energies have no zero-point or thermal part, and no spin–orbit coupling. The cell is neutral, and the surface has no defects but those named."}, "known_errors": ["Against 87 measured barriers on flat faces, mostly of metals, r²SCAN+rVV10's median error is 26% (0.08 eV), more often too high than too low, which misses our mark of 20%. Between cases that share an adatom or a substrate and differ by over 0.1 eV, it has the right order in 169 of 186 pairs, with a mean error of 47% of the mean difference. The measurements have errors too, and those of different laboratories sometimes differ severalfold. On the 67 that all three have, the median errors are 25% in r²SCAN+rVV10, 26% in PBEsol and 19% in RPBE.", "Against 26 measured adsorption energies of metal atoms, nearly all on metals, r²SCAN+rVV10's median error is 26% (0.53 eV; always guessing the measured median gives 15%), and it binds too strongly in 21. That misses our mark of 10%.", "A harder search from other starts, begun on another potential, was made for 24 random cases of this sort. It changed none of 31 barriers by over 0.03 eV, and 2 more had a value in only one of the searches. Rearranged structures are only met by chance, and it met one over 0.1 eV below the usual search's lowest in 1 of those cases. In one its lowest site was 1.6 eV (20%) higher.", "In 15 random cases on flat metals, two more layers with a finer k-mesh and more vacuum changed barriers by a mean of 0.01 eV (2% of their mean size) and at most 0.03 eV, and adsorption energies by a mean of 0.04 eV (1% or less of their mean size) and at most 0.14 eV. In 1 case the larger cell gave no barrier. In one more the two cells' lowest sites were unlike structures, 2.8 eV apart.", "In 11 random cases on flat metals, a wider cell changed barriers by a mean of 0.01 eV (3% of their mean size) and at most 0.07 eV, and adsorption energies by a mean of 0.04 eV (1% of their mean size) and at most 0.11 eV. In one more the two cells' lowest sites were unlike structures, 1.1 eV apart."], "meanings": "An adsorption energy is from the clean slab and the free atom, and is negative where the atom binds. A barrier for hopping is the highest saddle on the lowest route that was found from the adatom's lowest site to a copy of it, less that site's energy. A structure counts as rearranged, and not as a site, if an atom of the slab has left its place, or if the adatom lies over 2 Å below where it would touch the slab from above (by covalent radii).", "energies_eV": {"adsorption energy in the rearranged structure": {"r²SCAN+rVV10": -7.534, "PBEsol": -7.941, "RPBE": -6.804}}, "not_found": ["r²SCAN+rVV10 has no barrier for hopping in the easiest direction, as the starts that were followed sank or reacted on the learned potential. That is no proof that DFT has no site on the surface."], "agreement_between_methods": ["They agree on the sign of each energy that more than one of them gives."], "sites_and_saddles_in_r²SCAN+rVV10": {"rearranged structure": {"nearest_neighbours_A": "1 Au at 2.65, 2 Au at 2.79, 1 Au at 2.83, 2 Au at 2.84, 1 Au at 2.86, 2 Au at 2.99", "height_over_the_clean_slab's_outermost_atom_A": -0.03, "most_displaced_atom_of_the_slab": "Au, by 2.61 Å, with its neighbours 1 Hf at 2.65, 1 Au at 2.75, 1 Au at 2.76 Å", "adatom's_Bader_charge_e": 1.99, "adatom's_Hirshfeld_moment_muB": 0.0, "change_in_the_work_function_eV": -0.15, "atoms_around_the_adatom_A": "Hf 0.00 0.00 0.00; Au 1.38 1.38 1.79; Au -2.79 0.03 0.08; Au 0.03 -2.79 0.08; Au 1.45 1.44 -1.95; Au -1.40 1.47 -1.99; Au 1.47 -1.40 -1.99; Au -1.41 -1.41 -2.05; Au -0.12 2.99 0.12; Au 2.99 -0.12 0.13; Au -2.83 -2.83 0.05; Au 0.03 0.02 -4.08; Au -2.94 2.91 0.06; Au 2.91 -2.94 0.06; Au 2.96 2.96 0.07"}}, "clean_surface": {"work_function_eV": {"r²SCAN+rVV10": 5.12, "PBEsol": 5.16, "RPBE": 4.89}, "top_layer's_d_band_centre_from_the_Fermi_level_eV": {"r²SCAN+rVV10": {"Au": -3.55}}}, "free_atom": {"moment_muB": {"r²SCAN+rVV10": 2.0, "PBEsol": 2.0, "RPBE": 2.0}}, "run_times": ["r²SCAN+rVV10 relaxation of a bulk metal in the DFT code (1 atoms): 8 s on 8 vCPUs (AMD EPYC).", "r²SCAN+rVV10 relaxation of a clean slab (80 atoms): 464 s on 16 vCPUs (AMD EPYC).", "search for sites and paths on the learned potential PET-MAD-S v1.6.0 (81 atoms): 263 s on 8 vCPUs (Intel Xeon).", "r²SCAN+rVV10 single points that steer the search in the DFT code, 2 runs (81 atoms): 14 to 21 s each on one H100.", "search for sites and paths on the learned potential PET-MAD-S v1.6.0, corrected to the DFT points so far, 2 runs (81 atoms): 114 to 165 s each on 8 vCPUs (AMD EPYC, Intel Xeon).", "r²SCAN+rVV10 points that settle a minimum, and its search for lower states, in the DFT code (81 atoms): 52 s on one H100.", "r²SCAN+rVV10 single point of a clean slab, with the search for lower states, in the DFT code (80 atoms): 709 s on 16 vCPUs (Intel Xeon).", "r²SCAN+rVV10 states of a free atom in the DFT code (1 atoms): 61 s on 8 vCPUs (AMD EPYC).", "PBEsol relaxation of a bulk metal in the DFT code (1 atoms): 7 s on 8 vCPUs (AMD EPYC).", "PBEsol relaxation of a clean slab, 2 runs (80 atoms): 29 to 380 s each on 16 vCPUs (AMD EPYC, Intel Xeon).", "PBEsol single point of a clean slab, with the search for lower states, in the DFT code (80 atoms): 315 s on 16 vCPUs (Intel Xeon).", "PBEsol states of a free atom in the DFT code (1 atoms): 22 s on 8 vCPUs (AMD EPYC).", "PBEsol points that settle a minimum, and its search for lower states, in the DFT code (81 atoms): 28 s on one H100.", "RPBE relaxation of a bulk metal in the DFT code (1 atoms): 7 s on 8 vCPUs (AMD EPYC).", "RPBE relaxation of a clean slab, 2 runs (80 atoms): 28 to 1,158 s each on 16 vCPUs (AMD EPYC, Intel Xeon).", "RPBE single point of a clean slab, with the search for lower states, in the DFT code (80 atoms): 595 s on 16 vCPUs (Intel Xeon).", "RPBE states of a free atom in the DFT code (1 atoms): 27 s on 8 vCPUs (AMD EPYC).", "RPBE points that settle a minimum, and its search for lower states, in the DFT code (81 atoms): 47 s on one H100."]}